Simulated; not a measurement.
{"formula": "C12H16F6N2O4V2", "space_group": "P-1", "property": "orbital make-up of the electronic states", "method": {"name": "r²SCAN+rVV10, with Löwdin's projections of the states", "program": "our DFT code", "known_error": "In our tests on 61 crystals, our DFT code and VASP agreed within 0.05 eV on a centre and 1 point on a share nine times in ten, but another choice of orbitals often changes a share by 10 to 60% of itself, and typically moves a centre by 0.1 eV, or by 0.3 for an early metal's d and 0.7 for a metal's p."}, "notes": ["Our DFT code projects the states on free atoms' orbitals, made orthogonal by Löwdin's method, and our own script averages over energy, so counts and shares are approximate.", "A shell's centre is the mean energy of the middle 80% of its filled states, over all its element's atoms, and its marks are the means around their 10% and 90% points. Its count includes its share of the bonds, so a formally empty shell has one too.", "Energies are from the valence-band top, and states are counted down to −12 eV. A shell may have gaps between its marks, so its centre is a mean and needn't be a level. Weight in a distant band can pull a mark far out, and the centre too.", "The shares of the highest filled and the lowest empty state are means over any states that are degenerate with them. Those within 0.3 eV can differ, since a flatter band nearby can outweigh that state.", "The rest of the states lies in shells that aren't named, such as most elements' outer s, or in no orbital, as between the atoms. Most metals' empty p shells aren't projected on, so their neighbours' counts and shares take in part of that weight.", "The remaining notes are on the crystal's structure and ground state.", "Without a U, the gap in r²SCAN+rVV10 of a compound with moments on an open d shell can be several times too narrow.", "r²SCAN+rVV10 can choose the wrong magnetic order, or give one to a crystal that really has none."], "caution": "Some of these results are doubtful; see the notes after them.", "structure": {"cell": {"a": 3.851, "b": 10.266, "c": 11, "alpha": 63.05, "beta": 82.94, "gamma": 87.03}, "sites": [["N", "2i", 0.1423, 0.2559, 0.0795], ["H", "2i", 0.082, 0.4257, 0.133], ["H", "2i", 0.0728, 0.3906, 0.4686], ["H", "2i", 0.1989, 0.0814, 0.0338], ["H", "2i", 0.1747, 0.0828, 0.7523], ["H", "2i", 0.3089, 0.3213, -0.0077], ["H", "2i", 0.307, 0.7192, 0.6541], ["H", "2i", 0.4691, 0.3908, 0.4753], ["H", "2i", 0.4637, 0.8821, 0.4518], ["V", "2i", 0.3303, 0.6598, 0.2502], ["C", "2i", 0.0092, 0.3138, 0.1631], ["C", "2i", 0.0773, 0.1176, 0.107], ["C", "2i", 0.1269, 0.971, 0.7742], ["C", "2i", 0.1961, 0.7698, 0.7173], ["C", "2i", 0.2623, 0.9167, 0.6819], ["C", "2i", 0.4593, 0.0147, 0.5538], ["O", "2i", 0.2935, 0.4271, 0.4098], ["O", "2i", 0.3482, 0.8264, 0.1363], ["F", "2i", 0.175, 0.3769, 0.723], ["F", "2i", 0.2613, 0.6944, 0.4117], ["F", "2i", 0.409, 0.5737, 0.127]], "relaxed_in": "r²SCAN+rVV10", "starting_structure": "a measured one from the Crystallography Open Database"}, "values": {"filled_shells": {"N 2p": {"electrons_per_atom": 2.9, "centre_eV": -7.27, "lower_mark_eV": -10.6, "upper_mark_eV": -3.7}, "H 1s": {"electrons_per_atom": 0.5, "centre_eV": -7.43, "lower_mark_eV": -10.3, "upper_mark_eV": -4.9}, "V 3d": {"electrons_per_atom": 2.9, "centre_eV": -3.55, "lower_mark_eV": -6.5, "upper_mark_eV": 0.0}, "C 2p": {"electrons_per_atom": 2.5, "centre_eV": -6.01, "lower_mark_eV": -9.5, "upper_mark_eV": -2.7}, "O 2p": {"electrons_per_atom": 4.8, "centre_eV": -4.33, "lower_mark_eV": -8.2, "upper_mark_eV": -2.9}, "F 2p": {"electrons_per_atom": 5.6, "centre_eV": -5.0, "lower_mark_eV": -6.8, "upper_mark_eV": -3.6}}, "shares_within_0.3_eV_of_the_valence_band_top_percent": {"V 3d": 84, "F 2p": 14, "the rest": 1}, "shares_within_0.3_eV_of_the_conduction_band_bottom_percent": {"C 2p": 78, "N 2p": 18, "V 3d": 1, "the rest": 2}, "shares_of_the_highest_filled_state_percent": {"V 3d": 83, "F 2p": 14, "the rest": 1}, "shares_of_the_lowest_empty_state_percent": {"C 2p": 77, "N 2p": 18, "V 3d": 1, "the rest": 2}}, "ground_state": {"method": "r²SCAN+rVV10", "program": "our DFT code", "energy_above_hull_meV_per_atom": 151, "magnetic_order": "antiferromagnetic"}, "notes_on_the_results": {"notes": ["What a shell has below the lowest energy that is counted, as in the 2s bands of N, O and F, is left out, so its count can be short. That limit may run through a band here, so the marks and centres of N 2p and H 1s may depend on it."]}, "run_times": {"this_property": ["Our DFT code, r²SCAN+rVV10 single point with density of states (84 atoms, 48 k-points, 288-point k-mesh for the density of states, spin-polarised): 5.5 min on 16 vCPUs (AMD EPYC)."]}}